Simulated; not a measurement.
{"property": "adsorption energy", "adsorbate": "EtI", "adsorbate_name": "iodoethane", "adsorbate_formula": "C2H5I", "surface": "Mo(110), with half a layer of O in threefold hollows (2×1)", "series": ["Adsorption of ethyl compounds, EtX, on Mo(110), with half a layer of O in threefold hollows (2×1), changing the head group X", "Adsorption of EtI on metals with adsorbed O, changing the metal, with its usual cover of O", "Adsorption of EtI on the metals, nitrides and oxides that meet in selective deposition, changing the surface"], "definition": "The energy of the slab with one adsorbate, less those of the relaxed clean slab and the free adsorbate, so that a negative one means binding. It has no zero-point, thermal or spin–orbit term.", "method": "Plane-wave PAW DFT, with a dipole correction and Gaussian smearing of 0.2 eV, extrapolated to none. r²SCAN+rVV10 relaxed the slabs at a cutoff of 570 eV with a Γ-centred 3×3 mesh. rev-vdW-DF2 and vdW-DF2 each relaxed the lowest structure and its references again, with no search of its own (so a looser form may be lower in it) and with the slab scaled to its own lattice, at 510 eV (570 for vdW-DF2). The free adsorbate is in a box, at Γ with 0.01 eV of smearing. The DFT code's cutoffs are the middle of a smooth edge, and its single points have its search for lower electronic states. The slab's runs have no spin.", "slab": "The slab was cut from the bulk crystal, with 4 atomic layers. The lowest 2 are held at the bulk's places. Its cell has 64 Mo and 8 O, and one adsorbate on one side, which is 0.89 per nm².", "search": "The learned potential PET-MAD with D3 and another learned potential proposed poses from 240 starts and 48 further moves. DFT took a few steps in 10 trials, and went on to relax 4. The search was for the whole molecule, and didn't look for its reactions, whose products may lie much lower. Starts were put in contact, so a barrier may lie between the gas and a structure here.", "known_errors": "This sort of face wasn't checked against measurements. On others r²SCAN+rVV10 mostly bound small adsorbates too strongly, with mean errors of 23% for atoms, radicals and CO on bare metals, 31% for other molecules there and 41% on bare conducting compounds. Against the RPA on its own structures, on Cu, Ru, Mo and TiN, r²SCAN+rVV10 bound molecules more strongly by 0.42 eV on average (44%, in 38 cases), and atoms and radicals by 0.45 eV (12%, in 17). rev-vdW-DF2 did so by 21% and 13%. In 70 random cases, two searches that were at least as thorough as this one differed by over 0.05 eV in five (by up to 1.2 eV, or about 50%), and in a sixth only one of them found a minimum with the molecule whole. So a lower structure is missed in a few per cent or more. In 25 cases, 1.3 to 2 times the area moved the energy by 0.02 eV on average (1%), and 0.19 at most. On ten metallic faces two more held layers moved CO's and O's energies by 0.06 eV on average (2%), and by 0.13 at most.", "notes": ["The pattern of O is borrowed from W(110)."], "adsorption_energy_eV": {"r²SCAN+rVV10": -0.99, "rev-vdW-DF2": -0.88, "vdW-DF2": -0.64}, "agreement": "The 3 functionals agree on the sign. They span 0.35 eV, or 35% of r²SCAN+rVV10's value.", "log10_of_the_desorption_rate_per_s": {"about": "Only an estimate, which takes the binding energy for the barrier. Its prefactor of 1e16 per second is assumed, and could be off by two or three powers of ten. Each 0.1 eV of error in the energy is about another, and r²SCAN+rVV10 mostly binds too strongly, so the true rate is probably higher, and may lie outside the range. A reaction may come first.", "150 °C": {"r²SCAN+rVV10": 4, "range_over_the_functionals": [4, 8]}, "300 °C": {"r²SCAN+rVV10": 7, "range_over_the_functionals": [7, 10]}}, "in_r²SCAN+rVV10": {"geometry": {"about": "A bond here is a distance within 0.4 Å of the sum of two covalent radii, or 0.3 Å with H.", "binding": "Its I is bonded to 2 Mo of the surface.", "bonds_to_the_surface": {"adsorbate I (which had bonds to 1 C) to surface Mo (which had 1 O among its neighbours)": {"ang": [2.95], "bond_index_ICOBI": [0.28]}, "adsorbate I (which had bonds to 1 C) to surface Mo (which had 2 O among its neighbours)": {"ang": [3.19], "bond_index_ICOBI": [0.14]}}, "height_of_its_lowest_I_over_the_outermost_O_ang": 1.67, "its_most_changed_bonds_free_and_adsorbed_ang": {"I–C": [[2.167, 2.196]], "C–C": [[1.508, 1.503]], "C–H": [[1.089, 1.094], [1.086, 1.088], [1.089, 1.09], [1.094, 1.095]]}, "largest_move_in_the_slab_but_for_H_ang": {"O": 0.12}, "shortest_distance_to_its_periodic_images_ang": 7.48}, "parts_of_the_energy_eV": {"straining_the_slab": 0.11, "straining_the_adsorbate": 0.01, "joining_the_two_in_those_shapes": -1.11}, "rVV10's_term_within_the_whole_eV": -0.46, "bader_charges_e": {"net_on_the_adsorbate's_atoms": 0.16, "at_its_closest_bonds_before_and_after": {"surface Mo (which had 1 O among its neighbours)": [0.37, 0.42], "adsorbate I (which had bonds to 1 C)": [-0.04, 0.06], "surface Mo (which had 2 O among its neighbours)": [0.62, 0.64]}}, "dipole_of_the_free_adsorbate_debye": 2.11, "work_function_clean_and_covered_eV": [5.17, 4.12], "d_band_centre_of_the_clean_site_from_the_fermi_level_eV": {"Mo": -0.37}, "structure": {"about": "In Å, from the slab's nearest atom, with z along the outward normal.", "cell_ang": [[10.891, 0.0, 0.0], [-3.63, 10.268, 0.0], [0.0, 0.0, 29.0]], "adsorbate": ["C -2.00 -0.71 2.62", "C -0.88 -1.72 2.58", "I -1.54 -3.61 1.68", "H -1.60 0.23 3.02", "H -2.83 -1.03 3.24", "H -2.38 -0.49 1.62", "H -0.54 -2.04 3.56", "H -0.05 -1.43 1.94"], "nearest_atoms_of_the_slab": ["O 0.00 0.00 0.00", "O 0.99 -2.51 0.03", "Mo -0.52 -3.42 -1.09", "Mo -1.43 -0.81 -1.21", "O -3.69 -5.17 -0.01", "Mo -3.12 -3.49 -1.09", "Mo -4.03 -0.93 -1.12", "O -4.57 -2.55 0.00", "Mo 1.43 -0.93 -1.14", "O -5.46 0.01 0.00", "Mo -2.34 1.74 -1.18", "O -0.93 2.57 0.01", "Mo -2.23 -6.08 -1.13"]}}, "as_the_other_functionals_relaxed_it": {"rev-vdW-DF2": {"lattice_longer_by_percent": 0.1, "bond_from_its_I_to_Mo_ang": 2.94}, "vdW-DF2": {"lattice_longer_by_percent": 2.7, "binding": "Its I is near enough to the surface's Mo for a long or partial bond.", "distance_from_its_I_to_Mo_ang": 3.4}}, "orbital_levels_from_the_vacuum_eV": {"about": "An empty level within 1.2 eV of the vacuum is left out.", "r²SCAN+rVV10": {"free_adsorbate": {"highest_filled": -6.31, "lowest_empty": -1.49}}}, "runs_below": "They are those on the slab with its adsorbate, and any that ran out of memory. The references' had like inputs, and are left out with their warnings. The first steps were stopped after six on purpose, which the DFT code can call a failure.", "run_times": ["relaxations with a learned potential, and not DFT (80 atoms): 39 s on one shared H100.", "search for poses with the learned potential PET-MAD-S 1.6.0 and D3 (80 atoms): 603 s on 16 vCPUs (AMD EPYC).", "r²SCAN+rVV10 first steps from several poses in the DFT code, 3 runs (80 atoms): 1,065 to 1,828 s each on 8 vCPUs (AMD EPYC).", "r²SCAN+rVV10 relaxation, 4 runs (80 atoms): 342 to 1,900 s each on 8 vCPUs (AMD EPYC).", "r²SCAN+rVV10 single point, 2 runs (80 atoms): 236 to 484 s each on 16 vCPUs (AMD EPYC).", "run in the DFT code that needed more memory, 2 runs: 178 to 353 s each on 8 vCPUs (AMD EPYC).", "rev-vdW-DF2 relaxation (80 atoms): 1,190 s on 8 vCPUs (AMD EPYC).", "rev-vdW-DF2 single point (80 atoms): 92 s on 16 vCPUs (AMD EPYC).", "vdW-DF2 relaxation (80 atoms): 1,079 s on 16 vCPUs (AMD EPYC).", "vdW-DF2 single point (80 atoms): 126 s on 16 vCPUs (AMD EPYC)."]}